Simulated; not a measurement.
{"formula": "InAlP2", "space_group": "P-4m2", "property": "a dopant's or impurity's charge states, levels and formation energy", "of": {"defect": "Pt on Al's site"}, "series": ["Guests on Al's site in InAlP2 (P-4m2)", "Pt on Al's site in different crystals"], "results": {"r²SCAN": {"method": {"name": "r²SCAN supercell at one k-point, searched from several starting structures in PBEsol, corrected for its size, and set against HSE06's band edges, with the energies of the states that are stable or nearly so from a larger supercell of 96 atoms", "program": "VASP 6.6.1 for the supercells and the alignment of the band edges, and our DFT code for the host's permittivities, gap in HSE06 and competing phases, with our own scripts for the search, the relaxations and the size correction", "known_error": "As it's run here, against 33 measured levels of 4d and 5d metals on a site (21 in Si or Ge), this method was 0.18 eV off on average, or 14% of the gap (35% at worst), and mostly too high, where guessing mid-gap is 26% off. Any that it didn't find in the gap (5) count as at its edge. That passed our mark. The tests of the method as it's run here weren't blind: the calculation, and our rules for which values count, were refined after results on those cases had been seen, though nothing was fitted to them. Formation energies were checked only for 8 interstitial 3d metals in Si, and were 0.43 eV (16%) from measured ones on average, and mostly too low.", "formation_energies": "They are VASP's, all shifted by under 0.01 eV, which is our DFT code's difference from it on single points at a charge of −1, each with its own elements. That is because VASP's PAW files here are lighter."}, "values": {"host_band_gap_in_HSE06_eV": 2.27, "stable_charges": [2, 1, 0, -1, -2], "transition_levels": [{"charges": "+2/+1", "above_valence_band_eV": 0.01, "below_conduction_band_eV": 2.26}, {"charges": "+1/0", "above_valence_band_eV": 0.52, "below_conduction_band_eV": 1.74}, {"charges": "0/-1", "above_valence_band_eV": 1.0, "below_conduction_band_eV": 1.26}, {"charges": "-1/-2", "above_valence_band_eV": 1.82, "below_conduction_band_eV": 0.44}], "formation_energy_with_fermi_level_at_valence_band_top_eV": {"+3": 2.34, "+2": 1.99, "+1": 2.0, "0": 2.52, "-1": 3.53, "-2": 5.35, "-3": 7.73}, "formation_energy_with_fermi_level_in_mid_gap_eV": 2.4, "growth_for_these_energies": {"favours_the_defect": "most", "chemical_potentials_from_elements_at_0_K_eV": {"Pt": -1.34, "Al": -0.98}, "in_equilibrium_with": ["the phases into which the crystal would decompose, in its place", "solid InP from the Materials Project", "solid PtIn₂ from the Materials Project", "solid AlP from the Materials Project", "solid PtP₂ from the Materials Project"]}, "unpaired_electrons": {"+2": 1, "+1": null, "0": 1, "-1": null, "-2": 1}, "capture_of_a_carrier": {"charge_before": 0, "captures": "electron", "zero_phonon_line_eV": 1.26, "relaxation_energy_eV": 0.21, "mean_phonon_energy_meV": 32, "huang_rhys_factor": 6.5, "classical_barrier_to_nonradiative_capture_eV": 1.33, "emission_peak_if_radiative_eV": 1.05, "emission_width_at_300_K_eV": 0.26}}, "bader_charges": {"method": "Bader's partition of r²SCAN's density in our DFT code, on VASP's structures and spins, in units of e. They are usually much smaller than formal charges.", "by_the_cell's_charge": {"+2": {"guest": -0.23, "atom_that_it_replaces": 2.2, "nearest_neighbours": [{"element": "P", "count": 4, "mean_charge": -0.8, "in_the_perfect_crystal": -1.58}]}, "+1": {"guest": -0.22, "atom_that_it_replaces": 2.2, "nearest_neighbours": [{"element": "P", "count": 4, "mean_charge": -0.88, "in_the_perfect_crystal": -1.58}]}, "0": {"guest": -0.22, "atom_that_it_replaces": 2.2, "nearest_neighbours": [{"element": "P", "count": 4, "mean_charge": -0.97, "in_the_perfect_crystal": -1.58}]}, "−1": {"guest": -0.29, "atom_that_it_replaces": 2.2, "nearest_neighbours": [{"element": "P", "count": 4, "mean_charge": -1.04, "in_the_perfect_crystal": -1.58}]}, "−2": {"guest": -0.37, "atom_that_it_replaces": 2.2, "nearest_neighbours": [{"element": "P", "count": 4, "mean_charge": -1.1, "in_the_perfect_crystal": -1.58}]}}}, "second_code": {"method": "Our DFT code repeated the stable states in r²SCAN as single points on VASP's structures and spins, with its own PAW files and its own energies of the elements. It then searched each for a lower electronic state, with the spin free and the atoms held. The structures, the band edges, any change in a larger supercell and any hydrogen-like estimate are taken from the first calculation, so those aren't checked.", "levels_above_valence_band": {"(+2/+1)": {"VASP_eV": 0.01, "dft_eV": 0.02, "difference_as_percent_of_the_gap": 0.4}, "(+1/0)": {"VASP_eV": 0.52, "dft_eV": 0.53, "difference_as_percent_of_the_gap": 0.2}, "(0/−1)": {"VASP_eV": 1.0, "dft_eV": 1.0, "difference_as_percent_of_the_gap": -0.1}, "(−1/−2)": {"VASP_eV": 1.82, "dft_eV": 1.81, "difference_as_percent_of_the_gap": -0.4}}, "formation_energy_from_the_elements_in_mid_gap": {"VASP_eV": 2.02, "dft_eV": 2.03, "difference_as_percent": 0.1}, "search_by_charge": {"+2": "It found no state more than 0.05 eV lower.", "+1": "It found no state more than 0.05 eV lower.", "0": "It found no state more than 0.05 eV lower.", "−1": "It found no state more than 0.05 eV lower.", "−2": "It found no state more than 0.05 eV lower."}}, "g0w0": {"method": "Our DFT code ran G₀W₀ from r²SCAN, without spin–orbit coupling, on the host's own cell, with a k-mesh of 4×4×3, and on the defect's closed shells, with the supercell's 48 sites and one k-point. A closed shell's quasiparticle gives the level with the atoms held, and our own code corrects that for the cell's size, taking its charge as a point. VASP's energy of the relaxation that follows is added where an electron leaves, and subtracted where one arrives. A level that takes several electrons at once is the mean of its steps. These levels weren't converged in the cell's size or checked against measurements, and a d or f level can depend strongly on the functional from which G₀W₀ starts.", "host's_gap_eV": 2.49, "levels": {"(+2/+1)": {"r²SCAN's_level_as_percent_of_HSE06's_gap": 0, "G₀W₀'s_level_above_its_valence_band_eV": 0.03, "as_percent_of_its_gap": 1, "steps": [{"from_charge": 1, "to_charge": 2, "G₀W₀'s_level_with_the_atoms_held_eV": -0.12, "r²SCAN's_relaxation_energy_eV": 0.15}]}, "(+1/0)": {"r²SCAN's_level_as_percent_of_HSE06's_gap": 23, "G₀W₀'s_level_above_its_valence_band_eV": 0.52, "as_percent_of_its_gap": 21, "steps": [{"from_charge": 1, "to_charge": 0, "G₀W₀'s_level_with_the_atoms_held_eV": 0.63, "r²SCAN's_relaxation_energy_eV": 0.15, "change_in_a_larger_supercell_eV": 0.04}]}, "(0/−1)": {"r²SCAN's_level_as_percent_of_HSE06's_gap": 44, "doubt": "Our DFT code warned of this quasiparticle, or it mixes several of r²SCAN's orbitals.", "G₀W₀'s_level_above_its_valence_band_eV": 1.08, "as_percent_of_its_gap": 43, "steps": [{"from_charge": -1, "to_charge": 0, "G₀W₀'s_level_with_the_atoms_held_eV": 0.94, "r²SCAN's_relaxation_energy_eV": 0.21, "change_in_a_larger_supercell_eV": -0.07}]}, "(−1/−2)": {"r²SCAN's_level_as_percent_of_HSE06's_gap": 80, "G₀W₀'s_level_above_its_valence_band_eV": 1.88, "as_percent_of_its_gap": 76, "steps": [{"from_charge": -1, "to_charge": -2, "G₀W₀'s_level_with_the_atoms_held_eV": 2.07, "r²SCAN's_relaxation_energy_eV": 0.17, "change_in_a_larger_supercell_eV": -0.01}]}}}}, "HSE06": {"method": {"name": "HSE06 supercell at one k-point, with the atoms relaxed from where r²SCAN left them after a search in PBEsol, and corrected for its size, with r²SCAN's changes of energy in a larger supercell of 96 atoms", "program": "Our DFT code, after the semilocal runs in VASP 6.6.1, with our own scripts for the search, the relaxations and the size correction", "known_error": "As it's run here, against 33 measured levels of 4d and 5d metals on a site (21 in Si or Ge), this method was 0.12 eV off on average, or 10% of the gap (32% at worst), and mostly too high, where guessing mid-gap is 26% off. Any that it didn't find in the gap (6) count as at its edge. That passed our mark. The tests of the method as it's run here weren't blind: the calculation, and our rules for which values count, were refined after results on those cases had been seen, though nothing was fitted to them."}, "values": {"host_band_gap_eV": 2.27, "stable_charges": [1, 0, -1, -2], "transition_levels": [{"charges": "+1/0", "above_valence_band_eV": 0.41, "below_conduction_band_eV": 1.86}, {"charges": "0/-1", "above_valence_band_eV": 0.89, "below_conduction_band_eV": 1.38}, {"charges": "-1/-2", "above_valence_band_eV": 1.81, "below_conduction_band_eV": 0.46}], "capture_of_a_carrier": {"charge_before": 0, "captures": "electron", "zero_phonon_line_eV": 1.38, "relaxation_energy_eV": 0.21, "mean_phonon_energy_meV": 32, "huang_rhys_factor": 6.5, "classical_barrier_to_nonradiative_capture_eV": 1.6, "emission_peak_if_radiative_eV": 1.16, "emission_width_at_300_K_eV": 0.26}}}, "DD-RSH-CAM": {"method": {"name": "DD-RSH-CAM supercell at one k-point, with the atoms relaxed from where r²SCAN left them after a search in PBEsol, and corrected for its size, with r²SCAN's changes of energy in a larger supercell of 96 atoms", "program": "Our DFT code, after the semilocal runs in VASP 6.6.1, with our own scripts for the search, the relaxations and the size correction", "known_error": "As it's run here, against 31 measured levels of 4d and 5d metals on a site (21 in Si or Ge), this method was 0.17 eV off on average, or 13% of the gap (32% at worst), and mostly too high, where guessing mid-gap is 25% off. Any that it didn't find in the gap (6) count as at its edge. That passed our mark. It gave no value for 2 more. The tests of the method as it's run here weren't blind: the calculation, and our rules for which values count, were refined after results on those cases had been seen, though nothing was fitted to them."}, "values": {"host_band_gap_eV": 2.38, "stable_charges": [1, 0, -1, -2], "transition_levels": [{"charges": "+1/0", "above_valence_band_eV": 0.47, "below_conduction_band_eV": 1.9}, {"charges": "0/-1", "above_valence_band_eV": 0.96, "below_conduction_band_eV": 1.42}, {"charges": "-1/-2", "above_valence_band_eV": 1.87, "below_conduction_band_eV": 0.51}], "capture_of_a_carrier": {"charge_before": 0, "captures": "electron", "zero_phonon_line_eV": 1.42, "relaxation_energy_eV": 0.22, "mean_phonon_energy_meV": 32, "huang_rhys_factor": 6.6, "classical_barrier_to_nonradiative_capture_eV": 1.68, "emission_peak_if_radiative_eV": 1.2, "emission_width_at_300_K_eV": 0.26}}}}, "agreement": "The functionals r²SCAN, HSE06 and DD-RSH-CAM agree that this defect can turn positive (a donor level) or negative (an acceptor level), but not on its charges: in r²SCAN it is stable at a charge of +2, +1, 0, −1 and −2; in HSE06 and DD-RSH-CAM at +1, 0, −1 and −2. A level counts here however deep it is, and needn't dope the crystal. Of the levels that can be compared, (+1/0) differs most: r²SCAN, HSE06 and DD-RSH-CAM put it 23%, 18% and 20% of the way up their gaps, and differ by 5% of the gap. These results aren't independent: the hybrids start from r²SCAN's structures and spins, or from each other's, and try no other charge, and r²SCAN takes HSE06's band edges.", "formation_energy_from_the_elements_in_mid_gap": {"about": "The guest comes from its element at 0 K, and any atom that it replaces returns to its own, so no compound limits their chemical potentials. The Fermi level is in the middle of HSE06's gap, and each method has its own lowest charge there. The elements have r²SCAN's structures and magnetic orders in each method, but for weak moments and moves worth under 0.05 eV, and any change that r²SCAN found in a larger supercell is added in each. Unless it's noted otherwise, the r²SCAN and rev-vdW-DF2 values are VASP's, shifted by our DFT code's difference from it on single points in r²SCAN. The HSE06 value comes from the same code and supercells as its levels, with no dispersion forces. The rev-vdW-DF2 value comes from single points in VASP on r²SCAN's structures and spins, at each charge within 0.5 eV of the lowest in r²SCAN. HSE06's and rev-vdW-DF2's formation energies haven't been checked against measurements. HSE06's value rests on elemental Pt, and a hybrid is poorly suited to a metal with partly filled d bands.", "r²SCAN": {"program": "VASP, shifted towards our DFT code", "charge": -1, "energy_eV": 2.03}, "HSE06": {"program": "our DFT code", "charge": -1, "energy_eV": 1.88, "by_charge_with_fermi_level_at_valence_band_top_eV": {"+1": 1.71, "0": 2.12, "−1": 3.01, "−2": 4.82}}, "rev-vdW-DF2": {"program": "VASP, shifted towards our DFT code", "charge": -1, "energy_eV": 1.92}, "agreement": {"on_the_sign": "they agree", "spread_eV": 0.15, "spread_as_percent_of_the_mean_size": 8}}, "explaining_quantities": {"about": "These are for the first supercell, and the charges that came out stable, except those whose energy is only an estimate. Each functional relaxes from the last one's structure, and stops once it's predicted to gain under 8 meV more (16 in r²SCAN, after its first step), so distances may be a few hundredths of an Å off its own minimum, or still the last one's. One k-point can split bonds that should be equal, by as much as 6% for a soft centre in a narrow gap, and so a splitting of that size doesn't show a real distortion. A guest's move off its site may be false too. Orbitals are Kohn–Sham ones at the supercell's one k-point, which misses the band edges, and count from that functional's own valence-band top with no correction for the cell's charge, so they aren't transition levels. The nearest atoms needn't all be bonded.", "host_band_edges_on_r²SCAN's_structure_with_the_mean_potentials_aligned": {"r²SCAN": {"valence_band_top_eV": 0.0, "conduction_band_bottom_eV": 1.92}, "HSE06": {"valence_band_top_eV": -0.27, "conduction_band_bottom_eV": 2.0}}, "host_static_permittivity_in_r²SCAN_principal_values": [10.9, 10.9, 11.0], "r²SCAN": {"moments_and_shares": "within VASP's atomic spheres", "nearest_atoms_of_the_replaced_atom_Å": {"P": [2.39, 2.39, 2.39, 2.39]}, "by_charge": {"+2": {"nearest_atoms_Å": {"P": [2.31, 2.32, 2.33, 2.33]}, "guest_off_its_site_Å": 0.09, "largest_move_of_a_host_atom_Å": 0.13, "the_cell's_moment_μB": 1, "moment_on_the_guest_μB": 0.2, "highest_filled_orbital": {"eV": -0.08, "percent_on_the_guest": 26}, "lowest_empty_orbital": {"eV": 0.23, "percent_on_the_guest": 34}}, "+1": {"is_settled": false, "nearest_atoms_Å": {"P": [2.31, 2.32, 2.36, 2.36]}, "guest_off_its_site_Å": 0.21, "largest_move_of_a_host_atom_Å": 0.2, "the_cell's_moment_μB": 0, "highest_filled_orbital": {"eV": 0.04, "percent_on_the_guest": 29}, "lowest_empty_orbital": {"eV": 0.41, "percent_on_the_guest": 38}}, "0": {"nearest_atoms_Å": {"P": [2.33, 2.34, 2.38, 2.38]}, "guest_off_its_site_Å": 0.17, "largest_move_of_a_host_atom_Å": 0.19, "the_cell's_moment_μB": 1, "moment_on_the_guest_μB": 0.28, "highest_filled_orbital": {"eV": 0.29, "percent_on_the_guest": 36}, "lowest_empty_orbital": {"eV": 0.75, "percent_on_the_guest": 45}}, "-1": {"is_settled": false, "nearest_atoms_Å": {"P": [2.36, 2.36, 2.36, 2.36]}, "guest_off_its_site_Å": 0.01, "largest_move_of_a_host_atom_Å": 0.21, "the_cell's_moment_μB": 0, "highest_filled_orbital": {"eV": 0.59, "percent_on_the_guest": 43}, "lowest_empty_orbital": {"eV": 1.21, "percent_on_the_guest": 46}}, "-2": {"nearest_atoms_Å": {"P": [2.35, 2.36, 2.36, 2.36]}, "guest_off_its_site_Å": 0.01, "largest_move_of_a_host_atom_Å": 0.12, "the_cell's_moment_μB": 1, "moment_on_the_guest_μB": 0.33, "highest_filled_orbital": {"eV": 1.09, "percent_on_the_guest": 47}, "lowest_empty_orbital": {"eV": 1.51, "percent_on_the_guest": 51}}}}, "HSE06": {"moments_and_shares": "Hirshfeld's and Voronoi's, in our DFT code", "nearest_atoms_of_the_replaced_atom_Å": {"P": [2.39, 2.39, 2.39, 2.39]}, "by_charge": {"+1": {"nearest_atoms_Å": {"P": [2.31, 2.32, 2.35, 2.36]}, "guest_off_its_site_Å": 0.24, "largest_move_of_a_host_atom_Å": 0.22, "the_cell's_moment_μB": 0, "highest_filled_orbital": {"eV": -0.08, "percent_on_the_guest": 13}, "lowest_empty_orbital": {"eV": 0.79, "percent_on_the_guest": 24}}, "0": {"nearest_atoms_Å": {"P": [2.33, 2.34, 2.38, 2.38]}, "guest_off_its_site_Å": 0.2, "largest_move_of_a_host_atom_Å": 0.21, "the_cell's_moment_μB": 1, "moment_on_the_guest_μB": 0.33, "highest_filled_orbital": {"eV": 0.24, "percent_on_the_guest": 19}, "lowest_empty_orbital": {"eV": 1.14, "percent_on_the_guest": 29}}, "-1": {"nearest_atoms_Å": {"P": [2.36, 2.36, 2.36, 2.36]}, "guest_off_its_site_Å": 0.01, "largest_move_of_a_host_atom_Å": 0.22, "the_cell's_moment_μB": 0, "highest_filled_orbital": {"eV": 0.48, "percent_on_the_guest": 23}, "lowest_empty_orbital": {"eV": 1.7, "percent_on_the_guest": 29}}, "-2": {"nearest_atoms_Å": {"P": [2.36, 2.37, 2.37, 2.37]}, "guest_off_its_site_Å": 0.01, "largest_move_of_a_host_atom_Å": 0.12, "the_cell's_moment_μB": 1, "moment_on_the_guest_μB": 0.4, "highest_filled_orbital": {"eV": 1.08, "percent_on_the_guest": 29}, "lowest_empty_orbital": {"eV": 2.02, "percent_on_the_guest": 33}}}}, "DD-RSH-CAM": {"moments_and_shares": "Hirshfeld's and Voronoi's, in our DFT code", "nearest_atoms_of_the_replaced_atom_Å": {"P": [2.39, 2.39, 2.39, 2.39]}, "by_charge": {"+1": {"nearest_atoms_Å": {"P": [2.31, 2.32, 2.35, 2.35]}, "guest_off_its_site_Å": 0.25, "largest_move_of_a_host_atom_Å": 0.23, "the_cell's_moment_μB": 0, "highest_filled_orbital": {"eV": -0.12, "percent_on_the_guest": 11}, "lowest_empty_orbital": {"eV": 0.96, "percent_on_the_guest": 22}}, "0": {"nearest_atoms_Å": {"P": [2.33, 2.34, 2.38, 2.38]}, "guest_off_its_site_Å": 0.21, "largest_move_of_a_host_atom_Å": 0.22, "the_cell's_moment_μB": 1, "moment_on_the_guest_μB": 0.33, "highest_filled_orbital": {"eV": 0.2, "percent_on_the_guest": 17}, "lowest_empty_orbital": {"eV": 1.33, "percent_on_the_guest": 28}}, "-1": {"nearest_atoms_Å": {"P": [2.36, 2.36, 2.36, 2.36]}, "guest_off_its_site_Å": 0.01, "largest_move_of_a_host_atom_Å": 0.23, "the_cell's_moment_μB": 0, "highest_filled_orbital": {"eV": 0.43, "percent_on_the_guest": 21}, "lowest_empty_orbital": {"eV": 1.87, "percent_on_the_guest": 28}}, "-2": {"nearest_atoms_Å": {"P": [2.36, 2.37, 2.37, 2.37]}, "guest_off_its_site_Å": 0.01, "largest_move_of_a_host_atom_Å": 0.13, "the_cell's_moment_μB": 1, "moment_on_the_guest_μB": 0.42, "highest_filled_orbital": {"eV": 1.02, "percent_on_the_guest": 26}, "lowest_empty_orbital": {"eV": 2.23, "percent_on_the_guest": 32}}}}}, "structure": {"host": {"relaxed_in": "r²SCAN", "relaxed_by": "our DFT code", "cell": {"a": 4.016, "c": 5.694}, "sites": [["In", "1a", 0, 0, 0], ["Al", "1c", 0.5, 0.5, 0.5], ["P", "2g", 0, 0.5, 0.2724]], "starting_structure": "a calculated one, made by putting other elements into a structure from the Materials Project or the Crystallography Open Database and relaxing it with the learned potential PET-OMat"}, "defect_in_r²SCAN": {"supercell_vectors_Å": [[-4.016, -8.033, -5.694], [4.016, -8.033, 5.694], [-8.033, 4.016, 5.694]], "the_16_nearest_atoms_from_the_guest_by_charge_Å": {"+2": [["P", 2.04, 0.02, -1.08], ["P", -2.04, 0.01, -1.11], ["P", -0.03, -1.95, 1.28], ["P", -0.01, 1.95, 1.28], ["In", 2.01, -2.02, -2.72], ["In", -1.99, -2.02, -2.77], ["In", 2.02, 2.04, -2.74], ["In", -2.0, 2.03, -2.77], ["In", 2.02, -1.98, 2.88], ["In", 2.03, 1.97, 2.89], ["Al", 0.0, -4.05, 0.02], ["Al", 0.0, 4.06, 0.01], ["In", -2.02, 1.98, 2.92], ["In", -2.04, -2.0, 2.91], ["Al", -4.1, 0.01, 0.14], ["Al", 4.12, -0.01, 0.13]], "+1, not settled": [["P", 2.12, 0.01, -0.92], ["P", -2.12, 0.01, -0.95], ["P", -0.01, 1.91, 1.38], ["P", -0.01, -1.92, 1.38], ["In", 2.01, -1.99, -2.57], ["In", 2.03, 2.01, -2.59], ["In", -2.01, -1.99, -2.62], ["In", -2.01, 2.0, -2.62], ["Al", -0.02, 4.03, 0.14], ["Al", 0.02, -4.03, 0.14], ["In", 2.01, 1.97, 2.98], ["In", 2.01, -1.98, 2.97], ["In", -2.01, 1.97, 3.0], ["In", -2.01, -1.99, 2.99], ["Al", -4.16, 0.01, 0.25], ["Al", 4.18, -0.01, 0.23]], "0": [["P", 2.12, 0.0, -0.97], ["P", -2.12, 0.01, -0.99], ["P", 0.0, -1.98, 1.32], ["P", -0.01, 1.98, 1.32], ["In", 2.02, -1.98, -2.58], ["In", 2.03, 1.99, -2.59], ["In", -2.02, -1.97, -2.62], ["In", -2.01, 1.99, -2.63], ["In", 1.98, 1.98, 2.92], ["In", 2.0, -2.0, 2.92], ["Al", 0.02, -4.06, 0.13], ["Al", -0.03, 4.06, 0.13], ["In", -1.98, -2.0, 2.93], ["In", -1.99, 1.98, 2.94], ["Al", -4.15, 0.01, 0.21], ["Al", 4.17, -0.01, 0.19]], "-1, not settled": [["P", 2.08, 0.0, -1.11], ["P", 0.0, -2.08, 1.11], ["P", -0.02, 2.08, 1.11], ["P", -2.08, 0.02, -1.11], ["In", 1.95, 2.0, 2.72], ["In", 2.02, -1.96, -2.71], ["In", -2.01, -1.94, -2.74], ["In", 1.97, -2.02, 2.72], ["In", 2.02, 1.97, -2.72], ["In", -1.96, -2.02, 2.74], ["In", -1.97, 2.0, 2.74], ["In", -2.0, 1.97, -2.75], ["Al", -4.12, 0.01, 0.03], ["Al", 0.02, -4.13, -0.02], ["Al", -0.03, 4.13, -0.01], ["Al", 4.14, -0.01, 0.0]], "-2": [["P", 2.04, 0.0, -1.18], ["P", 0.0, -2.04, 1.19], ["P", -2.05, 0.01, -1.18], ["P", -0.01, 2.04, 1.19], ["In", 2.02, 1.95, -2.75], ["In", -2.04, -1.94, -2.76], ["In", 2.03, -1.95, -2.75], ["In", 1.94, 2.03, 2.78], ["In", -1.94, -2.02, 2.78], ["In", -2.03, 1.96, -2.77], ["In", -1.96, 2.02, 2.78], ["In", 1.95, -2.03, 2.78], ["Al", 0.01, -4.05, 0.03], ["Al", -0.03, 4.06, 0.03], ["Al", -4.06, 0.01, -0.01], ["Al", 4.06, 0.0, -0.02]]}}}, "notes": {"on all the methods": ["Charges from +3 to −3 were calculated, in a supercell of 48 atoms whose images lie 10.6 Å apart. There, at one mean-value k-point, away from Γ, VASP relaxed 54 defect structures with PBEsol, and then, with r²SCAN, the best at each charge that the defect held. A relaxation stops, often at its first step in the second functional, once it is predicted to gain under 4 meV more in the first or 8 meV in the second (16 after its first step), and that gain is counted. One that runs out of steps may have up to 50 meV left. The size correction (after Kumagai and Oba) uses a static permittivity of 10.9 to 11.0 by axis. Of the structures in PBEsol, 28 began from random distortions, at charges of +3, +2, +1, 0, −1, −2 and −3. Where PBEsol left other forms near the best there, the lowest few were relaxed in r²SCAN too. That stage found no clearly lower state that is counted.", "Only the nearest neighbours are listed, so longer bonds may be left out.", "Every value leaves out spin–orbit coupling, which in r²SCAN narrows the host's gap by 0.05 eV (3%). It is strong in the 5d shell of Pt, so any level or spin that involves that shell is less sure.", "The host was relaxed with its symmetry kept. On a coarser k-mesh that both codes took, VASP's gap with the supercell's PAW files differs from our DFT code's in HSE06 by +0.003 eV (+0.1%), and in DD-RSH-CAM by +0.011 eV (+0.5%).", "DD-RSH-CAM's share of exact exchange comes from the electronic permittivity in r²SCAN, and wasn't made self-consistent. Fitted to the screening in the random-phase approximation on r²SCAN's bands, its inverse range is 1.22 Å⁻¹.", "The search can still miss a lower structure. In 91 settled defects of a random sample, twelve further random starting structures at each charge that they held lowered the least energy at some Fermi level by over 0.1 eV in 11, in r²SCAN's first supercell. The median of those falls was 0.4 eV (17% of the gap), and the largest 1.9 eV. Counting unstable charges too, 27 of 424 states fell by over 0.1 eV. This record's values include no such further random structures.", "To scale any error here, 0.1 eV is 4.4% of this crystal's gap in HSE06. The tests and other runs of ours that the methods' notes cite mostly used earlier builds of the programs."], "on r²SCAN": ["Aligned by the mean electrostatic potential, HSE06's valence-band top lies 0.27 eV below r²SCAN's, and its conduction-band bottom 0.08 eV above r²SCAN's, whose gap is 1.92 eV with the supercell's settings. Unless it is said below, a deep level stays put while those edges move, so its depth changes by that edge's shift.", "With r²SCAN, VASP also relaxed the states that are stable or nearly so in a larger supercell, of 96 atoms whose images lie 13.9 Å apart, and corrected them likewise. That changed their energies by −0.19 eV at +2, −0.19 eV at +1, −0.14 eV at 0, −0.12 eV at 0 with the hole trapped, −0.22 eV at −1, −0.23 eV at −2 and −0.24 eV at −3. The results include those changes, while the structures and the relaxation that follows a capture are the first cell's. Any other charge takes the change of the nearest one that was repeated without a trapped carrier. Counting from the valence-band top, the first cell alone gave (+2/+1) at 0.01 eV; (+1/0) at 0.48 eV; (0/−1) at 1.07 eV; (−1/−2) at 1.83 eV. A still larger cell might move the formation energy by up to as much again, either way.", "At a charge of +1, it has 4 P at 2.31 to 2.36 Å, where Al had 4 P at 2.39 Å. At a charge of 0, with one unpaired electron and 44% of the atoms' spin on one Pt, it has 4 P at 2.33 to 2.38 Å, where Al had 4 P at 2.39 Å. At a charge of +2, with one unpaired electron and 34% of the atoms' spin on one Pt, it has 4 P at 2.32 Å, where Al had 4 P at 2.39 Å. At a charge of −1, it has 4 P at 2.36 Å, where Al had 4 P at 2.39 Å. At a charge of −2, with one unpaired electron and 54% of the atoms' spin on one Pt, it has 4 P at 2.36 Å, where Al had 4 P at 2.39 Å.", "These energies put the crystal 14 meV per atom above its competing phases of other formulas, which is within the functional's error, so it is taken as level with them, which narrows the chemical potentials' range or fixes them.", "At a charge of 0 the defect can capture an electron from the conduction-band bottom, which frees 1.26 eV. The atoms then move, by 2.9 amu^½ Å in mass-weighted distance, and give 0.21 eV to phonons, so the emission peaks at 1.05 eV. Of that relaxation, 0.06 eV is the correction for the cell's size, mostly for the ions' polarisation beyond it. The motion and its forces are only those within the cell. By the forces that set off that motion, the phonons' mean energy is 32 meV, and so the Huang–Rhys factor is 6.5. That makes the band 0.19 eV wide at half its height in the cold, and 0.26 eV at 300 K. The two states' parabolas cross 1.3 eV up, which is the classical barrier to capture without light. Any error in HSE06's gap passes into these energies. Stiff modes rule the phonons' mean energy, so the Huang–Rhys factor is a lower bound. This isn't the light of a transition within Pt's own d or f shells, which wasn't calculated. In our tests of an earlier version of this method in GaN, emission peaks were 0.15 to 0.9 eV too low, or 4 to 26% of its gap.", "Where Pt has a partly filled d or f shell, its levels are less sure, since r²SCAN misplaces such a shell. The spin isn't settled, since in the first supercell, with two unpaired electrons the charge of +1 lies only about 0.06 eV higher than with none; and with two unpaired electrons the charge of −1 lies only about 0.09 eV higher than with none. That near the valence-band top, and at so high a charge, (+2/+1) may not lie in the gap at all, given the error of the correction for the cell's size.", "At a charge of +3, where it isn't stable, the last carriers may be the band's own, which only so small a cell holds near the defect. The level (+2/+1) lies inside r²SCAN's own valence band, and would leave the gap if it moved with that edge to HSE06's.", "The chemical potentials rest on energies at 0 K in r²SCAN, by our DFT code, of the elements, the host and any competing phases, each relaxed within its symmetry and searched for lower magnetic states in small cells. Those phases were picked from lists of known and predicted crystals by earlier calculations and learned potentials' estimates, so one may have been missed. Unmeasured cells that seem to be only the host with a little of the guest weren't counted."], "on HSE06": ["Our DFT code then relaxed the perfect cell and eleven of the defect's structures in HSE06, on the same lattice. The perfect cell's atoms hardly moved. The valence-band top and the gap of 2.27 eV are HSE06's by our DFT code for the crystal's own cell, whose atoms were relaxed likewise, but on a k-mesh and with its symmetry kept. That hardly changed the gap.", "At each structure's end our DFT code searched for a lower electronic state, with the net spin free. The atoms were held in that search, so it can miss a state that is lower only once they have moved. For the states that count it found none more than 0.03 eV lower.", "With r²SCAN, VASP also relaxed the states that are stable or nearly so in a larger supercell, of 96 atoms whose images lie 13.9 Å apart, and corrected them likewise. That changed their energies by −0.19 eV at +2, −0.19 eV at +1, −0.14 eV at 0, −0.22 eV at −1, −0.23 eV at −2 and −0.24 eV at −3. HSE06 wasn't run in that cell, and its energies at those charges are given the same changes. Any other charge takes the change of the nearest one that was repeated without a trapped carrier. Where its own hole is spread and not trapped, that state takes the change of the one without it.", "As the Fermi level rises through the gap, the defect's charge goes from +1 to 0, then −1, then −2. (+1/0) lies 0.41 eV above the valence-band top and 1.86 eV below the conduction-band bottom. (0/−1) lies 0.89 eV above the valence-band top and 1.38 eV below the conduction-band bottom. (−1/−2) lies 1.81 eV above the valence-band top and 0.46 eV below the conduction-band bottom.", "Counting from the valence-band top, the study from r²SCAN's energies, in the same gap, has (+2/+1) at 0.01 eV; (+1/0) at 0.52 eV; (0/−1) at 1.00 eV; (−1/−2) at 1.82 eV.", "At a charge of +1, it has 4 P at 2.31 to 2.36 Å, where Al had 4 P at 2.39 Å. At a charge of 0, with one unpaired electron and 60% of the atoms' spin on one Pt and two P, it has 4 P at 2.33 to 2.38 Å, where Al had 4 P at 2.39 Å. At a charge of −1, it has 4 P at 2.36 Å, where Al had 4 P at 2.39 Å. At a charge of −2, with one unpaired electron and 40% of the atoms' spin on one Pt, it has 4 P at 2.36 Å, where Al had 4 P at 2.39 Å.", "The defect's own relaxation in HSE06 gained 0.01 eV at +3, 0.01 eV at +2, 0.01 eV at +1, 0.01 eV at 0, 0.01 eV at −1, 0.01 eV at −2 and 0.01 eV at −3.", "At a charge of 0 the defect can capture an electron from the conduction-band bottom, which frees 1.38 eV. The atoms then move, by 3.3 amu^½ Å in mass-weighted distance, and give 0.21 eV to phonons, so the emission peaks at 1.16 eV. Of that relaxation, 0.05 eV is the correction for the cell's size, mostly for the ions' polarisation beyond it. The motion and its forces are only those within the cell. By the forces that set off that motion, the phonons' mean energy is 32 meV, and so the Huang–Rhys factor is 6.5. That makes the band 0.19 eV wide at half its height in the cold, and 0.26 eV at 300 K. The two states' parabolas cross 1.6 eV up, which is the classical barrier to capture without light. Any error in HSE06's gap passes into these energies. Stiff modes rule the phonons' mean energy, so the Huang–Rhys factor is a lower bound. This isn't the light of a transition within Pt's own d or f shells, which wasn't calculated. This hybrid's light, as it's calculated here, wasn't checked against measurement.", "Where Pt has a partly filled d or f shell, its levels are less sure, since its starting structures and spins come from semilocal functionals, and a hybrid too can misplace such a shell."], "on DD-RSH-CAM": ["Our DFT code then relaxed the perfect cell and eleven of the defect's structures in DD-RSH-CAM, on the same lattice. The perfect cell's atoms moved by up to 0.01 Å, which gained 0.00 eV, and the defect's structures were given the same moves beforehand. The valence-band top and the gap of 2.38 eV are DD-RSH-CAM's by our DFT code for the crystal's own cell, whose atoms were relaxed likewise, but on a k-mesh and with its symmetry kept. That hardly changed the gap. DD-RSH-CAM's share of exact exchange falls from 100% at short range to 12% at long range, which is the inverse of the crystal's electronic permittivity, and is half way between at 0.4 Å.", "At each structure's end our DFT code searched for a lower electronic state, with the net spin free. The atoms were held in that search, so it can miss a state that is lower only once they have moved. For the states that count it found none more than 0.03 eV lower.", "With r²SCAN, VASP also relaxed the states that are stable or nearly so in a larger supercell, of 96 atoms whose images lie 13.9 Å apart, and corrected them likewise. That changed their energies by −0.19 eV at +2, −0.19 eV at +1, −0.14 eV at 0, −0.22 eV at −1, −0.23 eV at −2 and −0.24 eV at −3. DD-RSH-CAM wasn't run in that cell, and its energies at those charges are given the same changes. Any other charge takes the change of the nearest one that was repeated without a trapped carrier. Where its own hole is spread and not trapped, that state takes the change of the one without it.", "As the Fermi level rises through the gap, the defect's charge goes from +1 to 0, then −1, then −2. (+1/0) lies 0.47 eV above the valence-band top and 1.90 eV below the conduction-band bottom. (0/−1) lies 0.96 eV above the valence-band top and 1.42 eV below the conduction-band bottom. (−1/−2) lies 1.87 eV above the valence-band top and 0.51 eV below the conduction-band bottom.", "Counting from the valence-band top, the study from r²SCAN's energies, in HSE06's gap of 2.3 eV, has (+2/+1) at 0.01 eV; (+1/0) at 0.52 eV; (0/−1) at 1.00 eV; (−1/−2) at 1.82 eV. That puts (+2/+1) 2.26 eV, (+1/0) 1.74 eV, (0/−1) 1.26 eV and (−1/−2) 0.44 eV below HSE06's conduction-band bottom.", "At a charge of +1, it has 4 P at 2.31 to 2.35 Å, where Al had 4 P at 2.39 Å, and lies 0.3 Å off the site. At a charge of 0, with one unpaired electron and 60% of the atoms' spin on one Pt and two P, it has 4 P at 2.33 to 2.38 Å, where Al had 4 P at 2.39 Å. At a charge of −1, it has 4 P at 2.36 Å, where Al had 4 P at 2.39 Å. At a charge of −2, with one unpaired electron and 42% of the atoms' spin on one Pt, it has 4 P at 2.37 Å, where Al had 4 P at 2.39 Å.", "The defect's own relaxation in DD-RSH-CAM gained 0.01 eV at +3, 0.01 eV at +2, 0.01 eV at +1, 0.01 eV at 0, 0.01 eV at −1, 0.01 eV at −2 and 0.01 eV at −3.", "At a charge of 0 the defect can capture an electron from the conduction-band bottom, which frees 1.42 eV. The atoms then move, by 3.5 amu^½ Å in mass-weighted distance, and give 0.22 eV to phonons, so the emission peaks at 1.20 eV. Of that relaxation, 0.05 eV is the correction for the cell's size, mostly for the ions' polarisation beyond it. The motion and its forces are only those within the cell. By the forces that set off that motion, the phonons' mean energy is 32 meV, and so the Huang–Rhys factor is 6.6. That makes the band 0.20 eV wide at half its height in the cold, and 0.26 eV at 300 K. The two states' parabolas cross 1.7 eV up, which is the classical barrier to capture without light. Any error in DD-RSH-CAM's gap passes into these energies. Stiff modes rule the phonons' mean energy, so the Huang–Rhys factor is a lower bound. This isn't the light of a transition within Pt's own d or f shells, which wasn't calculated. This hybrid's light, as it's calculated here, wasn't checked against measurement.", "Where Pt has a partly filled d or f shell, its levels are less sure, since its starting structures and spins come from semilocal functionals, and a hybrid too can misplace such a shell."]}, "run_times": ["HSE06 single point, with a search for lower states, in our DFT code, 2 runs (48 atoms): 67 to 178 s each on 8 vCPUs (AMD EPYC, Intel Xeon).", "HSE06 relaxation, with a search for lower states, in our DFT code, 12 runs (48 atoms): 47 to 371 s each on 8 vCPUs (AMD EPYC, Intel Xeon).", "HSE06 band edges of the host in our DFT code, 2 runs (4 atoms): 12 to 17 s each on 16 vCPUs (Intel Xeon).", "HSE06 relaxation of the host's own cell in our DFT code (4 atoms): 10 s on 8 vCPUs (Intel Xeon).", "DD-RSH-CAM single point, with a search for lower states, in our DFT code, 2 runs (48 atoms): 170 to 265 s each on 8 vCPUs (Intel Xeon).", "DD-RSH-CAM relaxation, with a search for lower states, in our DFT code, 12 runs (48 atoms): 112 to 425 s each on 8 vCPUs (AMD EPYC).", "DD-RSH-CAM band edges of the host in our DFT code, 2 runs (4 atoms): 14 to 15 s each on 16 vCPUs (Intel Xeon).", "DD-RSH-CAM relaxation of the host's own cell in our DFT code (4 atoms): 28 s on 8 vCPUs (Intel Xeon).", "HSE06 single point of a reference in our DFT code, 2 runs (1 atoms): 9 s each on 8 vCPUs (AMD EPYC).", "r²SCAN single point, with a search for lower states, in our DFT code, 6 runs (48 atoms): 31 to 69 s each on 8 vCPUs (AMD EPYC).", "r²SCAN single point of a reference in our DFT code, 2 runs (1 atoms): 3 s each on 8 vCPUs (AMD EPYC).", "G₀W₀ of the host in our DFT code (4 atoms): 6 s on 16 vCPUs (AMD EPYC).", "G₀W₀ of a doped supercell in our DFT code, 2 runs (48 atoms): 59 to 75 s each on 16 vCPUs (AMD EPYC, Intel Xeon)."]}